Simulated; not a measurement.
{"formula": "SiB6", "space_group": "R-3m", "property": "electric field gradients and quadrupole couplings", "method": {"name": "r²SCAN", "program": "dft", "known_error": "In our tests on 74 crystals, none a known magnet or with a U, 83 quadrupole couplings lay typically 10% from the measured ones, but small ones can be far off, and in four salts with nearly degenerate d orbitals Fe's Mössbauer splittings were mostly 1.6 to 3 times too large."}, "notes": ["The gradients are for atoms at rest. Vzz is the tensor's principal value of largest size. A coupling is the size of eQVzz/h, for the isotope's tabulated quadrupole moment Q (Stone, IAEA, INDC(NDS)-0833, 2021). A site's number counts its element's sites in the structure's order.", "The gradients are those of the magnetic state, whose order, uneven filling of the orbitals or slight distortion can give a site a gradient or an asymmetry that the structure's symmetry forbids. Where it makes a site's atoms differ, the largest is given. An NQR line leaves out the hyperfine field of that order, which would split it.", "The remaining notes are on the crystal's structure and ground state.", "r²SCAN can give a metal moments that are too large, or that the real one lacks, and can choose the wrong order."], "caution": "Some of these results are doubtful; see the notes after them.", "structure": {"cell": {"a": 6.123, "c": 11.973}, "sites": [["Si", "6c", 0, 0, 0.1048], ["B", "18h", 0.1048, 0.8952, 0.3818], ["B", "18h", 0.1506, 0.8494, 0.5279]], "relaxed_in": "r²SCAN", "starting_structure": "a calculated one from the Open Quantum Materials Database"}, "values": {"sites": {"Si": {"Vzz_1e21_V_per_m2": 9.27, "asymmetry": 0.0}, "B1": {"Vzz_1e21_V_per_m2": -1.48, "asymmetry": 0.12, "Vzz_axis": "towards a neighbouring B", "isotope": "11B", "quadrupole_coupling_size_MHz": 1.46, "highest_NQR_line_MHz": 0.73}, "B2": {"Vzz_1e21_V_per_m2": -0.27, "asymmetry": 0.03, "Vzz_axis": "at 60° to its shortest bond (to B)", "isotope": "11B", "quadrupole_coupling_size_MHz": 0.264, "highest_NQR_line_MHz": 0.132}}}, "ground_state": {"method": "r²SCAN", "program": "dft", "energy_above_hull_meV_per_atom": 72, "magnetic_order": "ferromagnetic", "kind_of_order_is_decided_in_this_method": false}, "notes_on_the_results": {"notes": ["By Löwdin's projections, B1's p orbital along the axis of Vzz holds 0.92 electrons, and the two across it 0.69 each on average; B2's p orbital along the axis of Vzz holds 0.91 electrons, and the two across it 0.78 each on average. These counts move charge from anions to cations, so they compare only between sites with like neighbours, and to about 0.03 electron. In our tests such counts followed large changes of a gradient, but not always those of about 10%.", "At Si, a coarser mesh of k-points may change the gradient by up to a quarter, or by 0.04 × 10²¹ V/m² where it is small.", "The remaining notes are on the crystal's structure and ground state.", "The magnetic order is undecided, since no order with opposed spins was tried."]}, "run_times": {"this_property": ["r²SCAN single point with electric field gradients, 2 runs (14 atoms, spin-polarised): 13 s (640 k-points) and 33 s (12×12×12 k-mesh) on 16 vCPUs (AMD EPYC).", "r²SCAN single point (14 atoms, 640 k-points, spin-polarised): 11 s on 16 vCPUs (AMD EPYC).", "Together these used 15 vCPU-minutes."]}}